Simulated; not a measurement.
{"formula": "C11H13CuNO6", "space_group": "P2_1", "property": "refractive index and optical absorption", "method": {"name": "r²SCAN+rVV10 by independent particles, moved to HSE06's gap, without excitons, local fields, phonons or spin–orbit coupling", "program": "dft", "known_error": "We have no test on magnets, and in our tests on 54 other crystals with direct gaps over 1.2 eV, it missed the refractive index measured below the gap by 3% on average."}, "notes": ["The onsets share the error of HSE06's gap. In our tests on nine magnetic oxides of copper, HSE06's gap was always wider than the measured one, by 1.4 eV on average.", "Coordinates of k are in the reciprocal axes of the conventional cell.", "The remaining notes are on the crystal's structure and ground state.", "r²SCAN binds monovalent Cu in oxides too weakly against divalent Cu and the metal, by about 0.1 eV for each Cu atom in our test against measurement. So it makes Cu₂O unstable against CuO and Cu, though the real one is stable.", "Without a U, the gap in r²SCAN+rVV10 of a compound with moments on an open d shell can be several times too narrow.", "r²SCAN+rVV10 can choose the wrong magnetic order, or give one to a crystal that really has none."], "caution": "Some of these results are doubtful; see the notes after them.", "values": {"refractive_index_at_long_wavelengths": 1.65, "electronic_permittivity": 2.73, "refractive_index_at_589_nm": 1.68, "refractive_index_at_589_nm_by_polarisation": {"at 34° from a": 1.64, "along b": 1.64, "at 37° from c": 1.75}, "birefringence_at_long_wavelengths": 0.104, "birefringence_at_589_nm": 0.113, "abbe_number": 37, "onset_of_direct_absorption_at_1_per_μm_eV": 3.71, "onset_above_band_gap_eV": 0.1, "onset_of_direct_absorption_at_10_per_μm_eV": 5.72, "direct_absorption_at_589_nm_per_μm": 0, "efficiency_of_an_ideal_solar_cell_0.5_μm_thick_by_direct_absorption_percent": 0.3}, "structure": {"cell": {"a": 5.82, "b": 8.686, "c": 11.716, "beta": 93.78}, "sites": [["N", "2a", 0.1979, 0.0026, 0.259], ["H", "2a", -0.0054, 0.3767, 0.8695], ["H", "2a", 0.0069, 0.1378, 0.7734], ["H", "2a", 0.0049, 0.421, 0.3711], ["H", "2a", 0.0771, 0.6119, 0.0172], ["H", "2a", 0.2818, 0.7041, 0.2483], ["H", "2a", 0.2727, 0.0728, 0.0933], ["H", "2a", 0.3554, 0.2014, 0.2057], ["H", "2a", 0.3574, 0.9503, 0.2665], ["H", "2a", 0.325, 0.9896, 0.7332], ["H", "2a", 0.4337, 0.7679, 0.0604], ["H", "2a", 0.4473, 0.4571, 0.0813], ["H", "2a", 0.4993, 0.2208, 0.4876], ["H", "2a", 0.4312, 0.5771, 0.5806], ["Cu", "2a", 0.118, 0.0729, 0.4122], ["C", "2a", 0.0275, 0.8836, 0.2238], ["C", "2a", -0.0003, 0.7146, 0.8536], ["C", "2a", 0.0912, 0.7128, 0.398], ["C", "2a", 0.1038, 0.7241, 0.2692], ["C", "2a", 0.0712, 0.8221, 0.7739], ["C", "2a", 0.1332, 0.6955, 0.9557], ["C", "2a", 0.2178, 0.1255, 0.1719], ["C", "2a", 0.2045, 0.4222, 0.7301], ["C", "2a", 0.2711, 0.9086, 0.7968], ["C", "2a", 0.3315, 0.7822, 0.9803], ["C", "2a", 0.398, 0.8892, 0.9005], ["O", "2a", 0.0336, 0.1028, 0.5672], ["O", "2a", 0.0627, 0.3369, 0.3244], ["O", "2a", 0.193, 0.8091, 0.4615], ["O", "2a", 0.198, 0.5151, 0.6441], ["O", "2a", 0.3806, 0.3592, 0.7715], ["O", "2a", 0.4434, 0.1202, 0.4629]], "relaxed_in": "r²SCAN+rVV10", "starting_structure": "a measured one from the Crystallography Open Database"}, "ground_state": {"method": "r²SCAN+rVV10", "program": "dft", "energy_above_hull_meV_per_atom": 179, "magnetic_order": "ferromagnetic", "kind_of_order_is_decided_in_this_method": false}, "notes_on_the_results": {"notes": ["Every transition is moved up by 1.88 eV, which makes the least direct gap 3.66 eV, as in HSE06. The band gap in HSE06 is 3.61 eV, and without a phonon or the flip of a spin nothing is absorbed between the two.", "The transition across r²SCAN+rVV10's least direct gap, at the zone-boundary point k = (0, 0, 0.5), is forbidden or nearly so: its Kane energy 2|p|²/m is under 0.01 eV. The first transition at that point whose mean Kane energy is 1 eV or more lies 2.60 eV higher.", "The polarisations' onsets lie close together: their spread, from where one reaches 1 per μm to where all do, is 0.06 eV.", "Up to 11 eV, the mean ε₂, smoothed by 0.1 eV, has peaks of 3.0 at 7.1 eV and 1.5 at 9.0 eV.", "The shift exceeds the gap that it corrects, so the strength of the absorption near the edge is uncertain. Where that absorption is strong, the index is uncertain too, even at long wavelengths. In a magnet one shift for all transitions is crude, and those within an ion's own shell, which colour many such crystals, are missing. Local fields would lower the index and the absorption most for light polarised perpendicular to its chains.", "The remaining notes are on the crystal's structure and ground state.", "The magnetic order is undecided, since the lowest states are too close to rank with confidence.", "The gap depends on the order: in r²SCAN+rVV10 and on the same k-points, another state, with opposed spins and no net moment, has a gap that is 0.08 eV wider."]}, "run_times": {"this_property": ["HSE06 single point with band energies (64 atoms, 18 k-points, bands at 7 k-points, spin-polarised): 95 s on 32 vCPUs (AMD EPYC).", "r²SCAN+rVV10 single point with independent-particle optics (64 atoms, 72 k-points, 36-point k-mesh for the optics, 266 bands, k·p interpolation between the k-points, spin-polarised): 2.6 min on 16 vCPUs (AMD EPYC).", "r²SCAN+rVV10 single point with independent-particle optics (64 atoms, 72 k-points, 1 k-point for the optics, 82 empty bands, spin-polarised): 2.8 min on 16 vCPUs (AMD EPYC).", "Together these used 2.3 vCPU-hours."]}}